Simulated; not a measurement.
{"formula": "K3NaS2", "space_group": "Ibam", "property": "electric field gradients and quadrupole couplings", "method": {"name": "r²SCAN+rVV10", "program": "dft", "known_error": "In our tests on 74 crystals, 83 quadrupole couplings of various elements lay typically 10% from the measured ones, and within 25% four times in five, though small ones can be far off."}, "notes": ["The gradients are for atoms at rest. Vzz is the tensor's principal value of largest size. A coupling is the size of eQVzz/h, for the isotope's tabulated quadrupole moment Q (Stone, IAEA, INDC(NDS)-0833, 2021). A site's number counts its element's sites in the structure's order.", "The remaining notes are on the crystal's structure and ground state.", "The gap in r²SCAN+rVV10 is typically 20 to 30% too narrow, by our tests."], "caution": "Some of these results are doubtful; see the notes after them.", "values": {"sites": {"K1": {"Vzz_1e21_V_per_m2": 2.54, "asymmetry": 0.76, "isotope": "39K", "quadrupole_coupling_size_MHz": 3.71, "highest_NQR_line_MHz": 2.02}, "K2": {"Vzz_1e21_V_per_m2": 2.14, "asymmetry": 0.56, "isotope": "39K", "quadrupole_coupling_size_MHz": 3.13, "highest_NQR_line_MHz": 1.64}, "Na": {"Vzz_1e21_V_per_m2": -0.163, "asymmetry": 0.4, "Vzz_axis": "along b", "isotope": "23Na", "quadrupole_coupling_size_MHz": 0.411, "highest_NQR_line_MHz": 0.211}, "S": {"Vzz_1e21_V_per_m2": 1.47, "asymmetry": 0.96, "isotope": "33S", "quadrupole_coupling_size_MHz": 2.47, "highest_NQR_line_MHz": 1.41}}}, "structure": {"cell": {"a": 7.163, "b": 14.936, "c": 6.476}, "sites": [["K", "4a", 0, 0, 0.25], ["K", "8j", 0.2012, 0.317, 0], ["Na", "4b", 0.5, 0, 0.25], ["S", "8j", 0.2193, 0.6129, 0]], "relaxed_in": "r²SCAN+rVV10", "starting_structure": "a calculated one from the Alexandria database"}, "ground_state": {"method": "r²SCAN+rVV10", "program": "dft", "energy_above_hull_meV_per_atom": 42, "magnetic_order": "none"}, "notes_on_the_results": {"notes": ["Where the asymmetry is near 1, Vzz's sign and axis say little.", "The remaining notes are on the crystal's structure and ground state.", "Learned potentials relaxed some other structures of this formula and put them higher, and DFT didn't calculate them, so one may still be lower."]}, "run_times": {"this_property": ["r²SCAN+rVV10 single point with electric field gradients (12 atoms, 120 k-points): 37 s on 4 vCPUs (Intel Xeon)."]}}